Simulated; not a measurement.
{"formula": "Li2CeAcSe4", "space_group": "P2/m", "property": "relaxed structure and formation energy", "method": {"name": "r²SCAN+rVV10", "program": "dft", "known_error": "On compounds with a large volume per atom in our tests, it missed measured formation enthalpies by 0.06 eV per atom and volumes by 1.7% on average."}, "notes": ["A learned potential took the relaxation's first steps, and DFT finished it. No distortion of lower symmetry was looked for, except any that an order of spins or orbitals brings, so the crystal may be unstable against one.", "The values with spin–orbit coupling rest on a further run, with no atom moved and the spins started along c. All the others leave it out.", "The hull is built from a list of measured and predicted phases of these elements, in the same method. Most of those were relaxed by a learned potential and then loosely by DFT, which in a few left the potential's cell as it was.", "A label such as Li1 counts that element's sites, in the structure's order.", "The formation energy is relative to bcc Li, fcc Ce, fcc Ac and trigonal Se.", "Our list of phases has no other structure of this formula, so none was compared.", "r²SCAN leaves the 4f electron of trivalent Ce at the Fermi level, which can make an insulator a metal. A partly filled 4f shell has several states in r²SCAN, and a calculation can end in one that is up to 0.1 eV per atom above the lowest.", "Actinium has no stable isotope, so this crystal is radioactive.", "r²SCAN+rVV10 can choose the wrong magnetic order, or give one to a crystal that really has none.", "The moment on Ce is the spin alone, without the orbital moment, which opposes the spin and is usually larger."], "caution": "Some of these results are doubtful; see the notes after them.", "structure": {"cell": {"a": 6.951, "b": 4.327, "c": 7.503, "beta": 111.12}, "sites": [["Li", "1a", 0, 0, 0], ["Li", "1f", 0, 0.5, 0.5], ["Ce", "1e", 0.5, 0.5, 0], ["Ac", "1g", 0.5, 0, 0.5], ["Se", "2m", 0.2382, 0, 0.7549], ["Se", "2n", 0.234, 0.5, 0.2347]], "relaxed_in": "r²SCAN+rVV10", "before_relaxation": {"source": "a calculated one from the Alexandria database", "space_group": "P2/m", "cell": {"a": 6.993, "b": 4.342, "c": 7.525, "beta": 110.98}, "sites": [["Li", "1a", 0, 0, 0], ["Li", "1f", 0, 0.5, 0.5], ["Ce", "1e", 0.5, 0.5, 0], ["Ac", "1g", 0.5, 0, 0.5], ["Se", "2m", 0.2399, 0, 0.7565], ["Se", "2n", 0.235, 0.5, 0.2346]]}}, "values": {"formation_energy_eV_per_atom": -1.913, "energy_above_hull_meV_per_atom": 66, "cohesive_energy_eV_per_atom": 4.69, "band_gap_eV": 0.85, "gap_is_direct": true, "least_direct_gap_eV": 0.85, "density_g_per_cm3": 5.5, "volume_Å3_per_atom": 26.31, "magnetic_order": "ferromagnetic", "kind_of_order_is_decided_in_this_method": false, "net_moment_μB_per_formula_unit": 1.0, "formation_energy_with_spin_orbit_eV_per_atom": -1.911, "band_gap_with_spin_orbit_eV": 0.81, "dimensions_of_bonding": 3, "is_polar": false, "nearest_neighbours_Å": {"Li–Se": 2.88, "Ce–Se": 2.98, "Ac–Se": 3.07}, "neighbours": {"Li1": "6 Se (2 at 2.88 and 4 at 2.89 Å) [LiSe₆ octahedron, angles 83 to 97°]", "Li2": "6 Se (4 at 2.97 and 2 at 2.99 Å) [LiSe₆ octahedron, angles 83 to 97°]", "Ce": "6 Se (2 at 2.98 and 4 at 2.99 Å) [CeSe₆ octahedron]", "Ac": "6 Se (4 at 3.07 and 2 at 3.08 Å) [AcSe₆ octahedron]", "Se1": "3 Li (1 at 2.88 and 2 at 2.97 Å), 2 Ce at 2.99 Å and 1 Ac at 3.08 Å", "Se2": "3 Li (2 at 2.89 and 1 at 2.99 Å), 1 Ce at 2.98 Å and 2 Ac at 3.07 Å"}, "lowest_mixture_of_other_formulas": [{"formula": "CeAcSe3", "space_group": "Pnma", "share_of_atoms": 0.625, "formation_energy_eV_per_atom": -2.315, "structure_is_from": "Alexandria"}, {"formula": "Li2Se", "space_group": "Fm-3m", "share_of_atoms": 0.375, "formation_energy_eV_per_atom": -1.42, "structure_is_from": "the Materials Project"}], "energy_above_that_mixture_meV_per_atom": 66}, "notes_on_the_results": {"notes": ["Another state ties with parallel spins, which are shown by convention.", "Through its 6 Se, Li1 shares edges with 6 Li, 4 Ce and 2 Ac, and corners with 6 Ac. Through its 6 Se, Li2 shares edges with 6 Li, 2 Ce and 4 Ac, and corners with 6 Ce. Through its 6 Se, Ce shares edges with 6 Li, 2 Ce and 4 Ac, and corners with 6 Li. Through its 6 Se, Ac shares edges with 6 Li, 4 Ce and 2 Ac, and corners with 6 Li.", "The magnetic order is undecided, since the lowest states are too close to rank with confidence.", "The magnetic order is in doubt, since the runs that ranked the orders may have filled the orbitals differently.", "The band gap is direct, at the zone-boundary point k = (0.5, 0.5, −0.5). Both edges of the gap belong to the majority spin. The valence bands are as high at the zone-boundary point k = (0, 0.5, 0), to within 0.01 eV. Here k is in the reciprocal axes of the conventional cell.", "Beside the open 4f shell of trivalent Ce, the gap in r²SCAN+rVV10 usually opens at the 4f levels, and one of this size was typically a third of HSE06's in our tests."]}, "run_times": {"relaxation_and_ground_state": ["The learned potential PET-MAD, first guess at the structure, which DFT may not use (8 atoms): 14 s on 4 vCPUs (Intel Xeon).", "r²SCAN+rVV10 single point, 9 runs (8 atoms): from 30 s (54 k-points, light settings) to 2.3 min (48 k-points, spin-polarised) on 4 vCPUs (Intel Xeon), summing to 9.2 min.", "r²SCAN+rVV10 single point, 9 runs (spin-polarised): from 10 s (16 atoms, 3×3×3 k-mesh, light settings) to 3.0 min (16 atoms, 100 k-points) on 16 vCPUs, summing to 7.1 min.", "r²SCAN+rVV10 relaxation, 5 runs (spin-polarised): from 96 s (8 atoms, 200 k-points, 2 steps) to 5.3 min (16 atoms, 48 k-points, 2 steps) on 16 vCPUs (Intel Xeon), summing to 15 min.", "r²SCAN+rVV10 relaxation (16 atoms, 100 k-points, spin-polarised, 2 steps): 3.2 min on 32 vCPUs (Intel Xeon).", "r²SCAN+rVV10 single point with band energies, 2 runs (8 atoms, 200 k-points, spin-polarised): 55 s (bands at 186 k-points) and 70 s (bands at 25 k-points) on 16 vCPUs (Intel Xeon).", "r²SCAN+rVV10 single point with band energies (8 atoms, 54 k-points, bands at 16 k-points, spin-polarised): 2.3 min on 4 vCPUs (Intel Xeon).", "r²SCAN+rVV10+SOC single point with band energies (8 atoms, 54 k-points, bands at 16 k-points): 2.6 min on 16 vCPUs (Intel Xeon).", "Together these used 9.5 vCPU-hours."]}}